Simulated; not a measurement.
{"formula": "K2Co3O6", "space_group": "C2", "property": "effective masses", "method": {"name": "r²SCAN+U without spin–orbit coupling or phonons, as the bare bands' conductivity masses, averaged over each edge's carriers at 300 K", "program": "The DFT code and BoltzTraP2 26.3.1"}, "notes": ["A carrier's mass is the harmonic mean over directions.", "The distance to the next band is the least at one k-point, among the states within 0.1 eV of the edge.", "The masses are averaged over magnetic domains.", "The moments are held in their order, which a real crystal may have lost at 300 K. Another order, even of nearly the same energy, can halve or double a heavy mass.", "Values are capped at 50 mₑ. A heavier mass is only rough, and the interpolation's noise can make it far too light.", "These masses can depend strongly on the U, and with the same U two codes differed by a quarter in one of our tests. Real carriers in such a crystal may hop as small polarons, which are left out.", "The remaining notes are on the crystal's structure and ground state.", "The crystal's structure is within 0.1 Å of space group C2/m.", "In our tests on oxides, the gap in r²SCAN with a U missed measured ones by 0.5 eV on average, and was about as often too wide as too narrow.", "r²SCAN+U can choose the wrong magnetic order, or give one to a crystal that really has none.", "With a U, an order of the d orbitals can distort a crystal far more than it really does."], "caution": "Some of these results are doubtful; see the notes after them.", "structure": {"cell": {"a": 4.962, "b": 8.594, "c": 6.251, "beta": 105.01}, "sites": [["K", "2a", 0, 0, 0], ["K", "2a", 0, 0.3321, 0], ["Co", "2b", 0, 0.1691, 0.5], ["Co", "2b", 0, 0.5031, 0.5], ["Co", "2b", 0, 0.8354, 0.5], ["O", "4c", 0.217, 0.3376, 0.6589], ["O", "4c", 0.2166, 0.6673, 0.66], ["O", "4c", 0.223, 0.0026, 0.6595]], "relaxed_in": "r²SCAN+U (U = 2.3 eV on Co)", "starting_structure": "a calculated one, made by putting other elements into a structure from the Materials Project or the Crystallography Open Database and relaxing it with the learned potential PET-OMat"}, "values": {"electron_mass_mₑ": "over 50", "electron_masses_by_direction_mₑ": {"at 22° from the normal to the bc plane": "over 50", "at 10° from [10−1]": "over 50", "along b": "over 50"}, "electron_density_of_states_mass_mₑ": 20, "effective_density_of_conduction_states_at_300_K_per_cm3": 2.2e+21, "distance_to_the_next_conduction_band_of_its_spin_eV": 0.06, "hole_mass_mₑ": 6.5, "hole_masses_by_direction_mₑ": {"along a": 3.7, "along b": 7.2, "normal to the ab plane": 19}, "hole_density_of_states_mass_mₑ": 8.8, "effective_density_of_valence_states_at_300_K_per_cm3": 6.5e+20, "distance_to_the_next_valence_band_of_its_spin_eV": 0.04}, "ground_state": {"method": "r²SCAN+U", "program": "dft", "energy_above_hull_meV_per_atom": 25, "magnetic_order": "antiferromagnetic"}, "notes_on_the_results": {"notes": ["Electrons: 65 mₑ at 22° from the normal to the bc plane, 92 at 10° from [10−1] and 110 along b, with a harmonic mean of 84. Their density-of-states mass, with all bands and valleys, is 19.8 mₑ. At the edge's own wavevector, the next band of its spin lies 0.17 eV higher. Among the states within 0.1 eV of the edge, that vertical distance falls to about 0.06 eV.", "The magnetic cell is twice as large as the crystal's primitive cell. That folds the bands, so the next band can be the same one, brought from another wavevector.", "The remaining notes are on the crystal's structure and ground state.", "The crystal's relaxation began in space group C2/m with 11 atoms in the primitive cell, and didn't keep that symmetry.", "Another structure of this formula, one from our own calculations in space group C2/m too but with its atoms arranged differently, lies 10 meV per atom below the crystal."], "on_the_method": {"known_error": "We have no test on magnets or on bands as narrow as its electrons' and holes', whose masses depend strongly on the functional and the U, and whose real carriers often hop as small polarons."}}, "run_times": {"this_property": ["r²SCAN+U single point with band energies, 5 runs (22 atoms, 192 k-points, spin-polarised): from 2.3 min (bands at 1 k-point) to 3.7 min (bands at 320 k-points) on 16 vCPUs, summing to 14 min.", "BoltzTraP2, band interpolation and Boltzmann transport (22 atoms, 22 bands, 387 irreducible k-points): 10 s on 4 vCPUs (AMD EPYC).", "Together these used 3.7 vCPU-hours."]}}